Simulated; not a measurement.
{"fragment": "AlCpCl2", "formula": "AlC5H5Cl2", "abbreviations": {"Cp": "cyclopentadienyl, C5H5"}, "face": "CoAl(110)", "about": "Part of a network of reactions for the thermal atomic layer deposition of CoAl on itself. The slab was cut from the crystal at rev-vdW-DF2's lattice (a = 2.839 Å), and is 6.2 Å thick, with its lowest 50% of atoms held and Al and Co outermost. It's the face that NiAl and RhAl have lowest in rev-vdW-DF2, and its surface energy is 5% above that of CoAl's own lowest, (210), at the middle of the film's range of chemical potentials. In rev-vdW-DF2's tests of this slab with Cl, CO and an adatom, a finer k-mesh than the energies' moved an energy of adsorption by up to 0.02 eV (0.8%), a wider cell (where the site was the same) by 0.006 eV (0.3%), and more held layers by 0.04 eV (1.9%), where the percentages are of those energies' mean size. The clean slab has no moment in rev-vdW-DF2, but r²SCAN+rVV10 has a magnetic state that is 41 meV an atom lower, which isn't used.", "method": "Plane-wave PAW DFT. rev-vdW-DF2 made the structures and vibrations, from starts that learned potentials proposed, and r²SCAN+rVV10, optB88-vdW and RPBE are single points on those structures. optB88-vdW is close kin to rev-vdW-DF2, so their agreement shows little, and RPBE has no dispersion, so it binds large fragments too weakly. A star marks what is adsorbed. Each fragment is alone in its cell on a clean face, where a film that grows is crowded and rough. Energies are electronic, with no zero-point energy unless they say so. The slab is Al32Co32, with its lowest 32 atoms held, in a cell of 0.91 nm² by 22.5 Å, with a dipole correction. Its k-mesh is 2×2 shifted for structures and 3×3 shifted for energies, which are extrapolated from a Gaussian smearing of 0.2 eV. Each energy had a search for lower electronic states. rev-vdW-DF2's also tested for a magnet, and the other methods have spin only where it found one. Free molecules and solids were relaxed in rev-vdW-DF2 too, in cells and meshes of their own, and each method has one cutoff for them and the slab. Atoms count as bonded within 1.22 times the sum of their covalent radii plus 0.1 Å, and hollows of different stacking aren't told apart. Wavenumbers are with the slab held still, so by the reduced mass the stretch of a bond to one of its atoms is too low, by up to about half where that atom is much the lighter.", "search": "The learned potential PET-MAD relaxed 112 starts, which were made by docking it at random sites. It then tried 96 changes to the lowest. Another learned potential relaxed 144 more starts. DFT relaxed 3 of the proposed structures.", "known_errors": ["Against 9 binding energies of H, O and small molecules on Ru, Rh and Ir, derived from measurements, the mean absolute error was 0.33 eV (29% of the mean size) in rev-vdW-DF2, 0.49 (43%) in r²SCAN+rVV10, 0.33 (29%) in optB88-vdW and 0.29 (25%) in RPBE. In rev-vdW-DF2, all of them were too strong. RPBE's error is mostly that of NH₃ and two alkanes, which it binds too weakly or not at all. In rev-vdW-DF2, 7 differences between them of over 0.2 eV (0.61 on average) were 25% off, and 100% had the right sign. So rev-vdW-DF2 missed our pass mark (0.2 eV and 25%, with differences under 50% off and 85% right in sign). Trends between faces are barely tested. No measured case had a halogen, a precursor or a large ligand, or was on Mo or a compound.", "In all 26 whole reactions that were checked against tabulated enthalpies (of metal halides, carbonyls and RuO₄), all four methods put the way from the gaseous precursor to the film too far uphill, by a mean 1.6 to 1.9 eV a molecule (47% to 57% of the mean size). Their spread doesn't show this error, and how it's shared among the steps is unknown.", "A random 75 early fragments were searched again, about three times as hard and from another seed. In rev-vdW-DF2 that found a state over 0.1 eV lower (3% of a mean formation energy) in 6 of them, by at most 0.8 eV. The larger ones among them had had about 50 to 65 starts on PET-MAD, where later ones have 112."], "first_starts_that_became_something_else_on_PET-MAD": {"AlCpCl* + Cl*": 51, "Al(Cp)* + 2 Cl*": 16, "Al(CHCHCHCHCH)Cl2*": 1, "Al(cyclo[CCHCHCHCH])Cl* + Cl* + H*": 1, "others": 2}, "adsorption_energy_eV": {"reaction": "AlCpCl2(g) → AlCpCl2*", "rev-vdW-DF2": -3.2, "r²SCAN+rVV10": -3.64, "optB88-vdW": -3.0, "RPBE": -1.3, "range": "2.34 eV, 84% of their mean size (0.64 eV without RPBE)", "signs": "agree"}, "formation_energy_eV": {"reaction": "Al(solid) + 5 CH4(g) + 2 HCl(g) → AlCpCl2* + 8.5 H2(g)", "rev-vdW-DF2": 0.45, "r²SCAN+rVV10": 0.58, "optB88-vdW": 0.42, "RPBE": 3.12, "range": "2.70 eV, 236% of their mean size (0.16 eV without RPBE)", "signs": "agree"}, "desorption": {"about": "Whole, by detailed balance with an ideal gas, assuming that every collision sticks with no barrier, on 15 sites a nm². It may react sooner. The adsorbate's atoms vibrate harmonically on a rigid slab, with imaginary modes and those under 50 cm⁻¹ raised to that, which understates the entropy of what is loosely bound.", "°C": [200, 300, 400], "rev-vdW-DF2_zero_point_change_on_adsorbing_eV": -0.04, "free_energy_of_adsorption_at_10_Pa_eV": {"rev-vdW-DF2": [-1.75, -1.44, -1.14], "r²SCAN+rVV10": [-2.19, -1.88, -1.58], "optB88-vdW": [-1.55, -1.24, -0.94], "RPBE": [0.15, 0.45, 0.76]}, "log10_rate_constant_per_s": {"rev-vdW-DF2": [-14.8, -8.9, -4.8], "r²SCAN+rVV10": [-19.5, -12.8, -8.1], "optB88-vdW": [-12.7, -7.2, -3.3], "RPBE": [5.4, 7.8, 9.4], "range": [24.9, 20.6, 17.5], "range_without_RPBE": [6.8, 5.6, 4.8]}}, "in_rev-vdW-DF2": {"bonded": "Al to 2 Al and 2 Co; C to 1 Al and 1 Co (×2); C to 1 Co (×2); C to 1 Al; Cl to 1 Co", "bonds_to_the_slab_Å": {"Al1–Co(s)": [2.34, 2.86], "Al1–Al(s)": [2.62, 3.12], "C2–Co(s)": [2.1], "C2–Al(s)": [2.44], "C4–Co(s)": [2.08], "C4–Al(s)": [2.5], "C6–Co(s)": [2.09], "C8–Al(s)": [2.28], "C10–Co(s)": [2.06], "Cl13–Co(s)": [2.36]}, "own_bonds_Å": {"C2–C4": 1.5, "C4–C6": 1.45, "Al1–C8": 2.14, "C6–C8": 1.52, "C2–C10": 1.45, "C8–C10": 1.51, "Al1–Cl12": 2.15, "Al1–Cl13": 2.31}, "bader_charge_e": -0.79, "bader_charges_e": {"Al1": 2.12, "C2": -0.27, "C4": -0.24, "C6": -0.2, "C8": -0.71, "C10": -0.18, "Cl12": -0.82, "Cl13": -0.72}, "work_function_eV": {"clean": 5.0, "with_it": 4.98}, "d_band_centre_of_the_bonded_atoms_when_clean_eV": -0.72, "largest_move_of_a_slab_atom_Å": 0.15, "wavenumbers_cm-1": "39 69 91 101 141 162 181 203 240 267 297 317 351 389 497 545 561 724 738 838 846 857 911 924 946 960 981 1028 1034 1140 1205 1244 1291 1313 2852 3028 3035 3044 3052", "poses_and_their_eV_above_it_on_the_structures_mesh": [["Al to 2 Al and 2 Co; C to 1 Al and 1 Co (×2); C to 1 Co (×2); C to 1 Al; Cl to 1 Co", 0.0], ["Al to 2 Al and 1 Co; C to 1 Co (×2); C to 1 Al and 1 Co (×2); C to 1 Al; Cl to 1 Al and 1 Co", 0.42]], "structure_Å": "Al1 0.00 0.00 1.92; C2 3.47 -2.71 1.81; H3 3.87 -3.61 2.29; C4 4.26 -1.44 1.82; H5 5.22 -1.40 2.34; C6 3.32 -0.34 1.87; H7 3.60 0.59 2.37; C8 1.93 -0.89 2.18; H9 1.73 -0.73 3.26; C10 2.06 -2.37 1.90; H11 1.38 -3.06 2.40; Cl12 -1.12 -0.45 3.69; Cl13 0.86 2.12 2.25; Al(s) -1.65 1.77 -0.05; Al(s) 1.64 -0.53 -0.06; Co(s) -0.82 -0.53 -0.21; Co(s) 0.85 1.84 -0.10; Al(s) 5.00 -2.86 -0.09; Co(s) 2.51 -2.86 -0.06; Co(s) 4.09 -0.55 -0.05"}, "notes_on_the_results": {"doubts": ["It has a ring that lies on the slab, and holds its Al by only one carbon, so it's well on the way to splitting."]}, "run_times": ["a search for a fragment's poses with the learned potential PET-MAD (77 atoms): 1,150 s on 16 vCPUs (AMD EPYC).", "relaxations with a learned potential, and not DFT (77 atoms): 14 s on one shared H100.", "rev-vdW-DF2 relaxation of a slab, 4 runs (64 to 77 atoms): 17 to 108 s each on 16 vCPUs (AMD EPYC).", "rev-vdW-DF2 single point on a slab, with a search for lower electronic states, 3 runs (64 to 77 atoms): 11 to 492 s each on 16 vCPUs (AMD EPYC).", "r²SCAN+rVV10 single point on a slab, with a search for lower electronic states, 2 runs (64 to 77 atoms): 62 to 119 s each on 16 vCPUs (AMD EPYC).", "optB88-vdW single point on a slab, with a search for lower electronic states, 2 runs (64 to 77 atoms): 23 to 41 s each on 16 vCPUs (AMD EPYC).", "RPBE single point on a slab, with a search for lower electronic states, 2 runs (64 to 77 atoms): 15 to 33 s each on 16 vCPUs (AMD EPYC).", "rev-vdW-DF2 force constants of an adsorbate by finite differences in the DFT code, 3 runs (77 atoms): 384 to 531 s each on 16 vCPUs (AMD EPYC, Intel Xeon)."]}